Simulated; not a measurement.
{"formula": "Y2HfO5", "space_group": "Cmcm", "property": "Seebeck coefficient against doping and temperature", "of": {"carriers": "electrons"}, "method": {"name": "Boltzmann equation at a constant relaxation time, on HSE06's bands with spin–orbit coupling, as our own script fitted them to its levels and r²SCAN's", "program": "The DFT code and BoltzTraP2 26.3.1", "known_error": "In our only tests with gaps over 1 eV in r²SCAN, on three oxides and TiCoSb, whose gaps reach 2.2 eV, it fell short of all 14 measured coefficients, typically by a third. Our checks add no k-points between the lines that a note describes, so a value can occasionally be off by several times what they show, above all where many bands cross near an edge, as in a supercell."}, "notes": ["Each mass is that of one parabolic band with as many electrons and the same conductivity or Seebeck coefficient.", "The values without an axis are for grains of all orientations side by side.", "While one sign of carrier conducts, the coefficient depends on how the relaxation time changes with energy, and not on its length. The second set of values has scattering in proportion to the density of states, which in doped crystals missed measurements by more, nearly always falling short, and sometimes had the wrong sign.", "The highest power factor is sought among the dopings of 10¹⁷ to 10²¹ per cm³ that give the coefficient the carriers' own sign, and leave the Fermi level within 0.5 eV of the gap.", "Doping only moves the Fermi level in the static crystal's bands, which is crude at 10²¹ per cm³. Phonon drag and polarons are left out, and whether the crystal can be so doped or so heated isn't calculated.", "The remaining notes are on the crystal's structure and ground state.", "The gap in r²SCAN is typically 20 to 30% too narrow, by our tests."], "caution": "The crystal's structure or ground state is in some doubt; see the notes after the results.", "structure": {"cell": {"a": 4.091, "b": 11.187, "c": 10.835}, "sites": [["Y", "8f", 0, 0.1395, 0.0662], ["Hf", "4c", 0, 0.8232, 0.25], ["O", "4c", 0, 0.2654, 0.25], ["O", "8f", 0, 0.0486, 0.6191], ["O", "8f", 0, 0.2909, 0.5875]], "relaxed_in": "r²SCAN", "starting_structure": "a calculated one from the Materials Project"}, "values": {"net_doping_per_cm3": [1e+18, 1e+19, 1e+20, 1e+21], "seebeck_coefficient_microvolt_per_K": {"300 K": [-407, -216, -71, null], "600 K": [-498, -302, -128, null], "900 K": [-552, -355, -170, null]}, "seebeck_coefficient_with_scattering_by_density_of_states_microvolt_per_K": {"300 K": [-362, -175, -45, null], "600 K": [-450, -255, -89, null], "900 K": [-501, -304, -124, null]}, "seebeck_coefficient_by_axis_microvolt_per_K": {"a": {"300 K": [-408, -216, -71, null], "600 K": [-498, -303, -128, null], "900 K": [-552, -355, -170, null]}, "b": {"300 K": [-407, -216, -70, null], "600 K": [-497, -302, -127, null], "900 K": [-550, -353, -168, null]}, "c": {"300 K": [null, null, -71, null], "600 K": [-498, -303, -128, null], "900 K": [-553, -356, -172, null]}}, "conductivity_over_relaxation_time_1e18_per_ohm_m_s": {"300 K": [0.054, 0.54, 5.1, null], "600 K": [0.052, 0.52, 5.0, null], "900 K": [0.05, 0.5, 4.8, null]}, "conductivity_over_relaxation_time_by_axis_1e18_per_ohm_m_s": {"a": {"300 K": [0.05, 0.5, 4.7, null], "600 K": [0.048, 0.48, 4.6, null], "900 K": [0.047, 0.46, 4.5, null]}, "b": {"300 K": [0.056, 0.55, 5.3, null], "600 K": [0.054, 0.53, 5.1, null], "900 K": [0.051, 0.51, 4.9, null]}, "c": {"300 K": [null, null, 5.3, null], "600 K": [0.054, 0.54, 5.2, null], "900 K": [0.052, 0.52, 5.1, null]}}, "fermi_level_above_the_conduction_band_bottom_eV": {"300 K": [-0.06, 0.01, 0.14, null], "600 K": [-0.17, -0.04, 0.13, null], "900 K": [-0.3, -0.12, 0.1, null]}, "conductivity_mass_in_electron_masses": {"300 K": [0.52, 0.53, 0.55, null], "600 K": [0.54, 0.54, 0.56, null], "900 K": [0.56, 0.56, 0.58, null]}, "seebeck_mass_in_electron_masses": {"300 K": [0.51, 0.51, 0.52, null], "600 K": [0.52, 0.52, 0.53, null], "900 K": [0.52, 0.52, 0.53, null]}, "highest_power_factor_over_relaxation_time_1e10_W_per_m_K2_s": {"300 K": 3.0, "600 K": 8.1, "900 K": 14}, "doping_at_that_power_factor_per_cm3": {"300 K": 3e+19, "600 K": 9e+19, "900 K": 2e+20}, "seebeck_coefficient_at_that_power_factor_microvolt_per_K": {"300 K": -128, "600 K": -135, "900 K": -138}, "gap_of_these_bands_eV": 5.79}, "ground_state": {"method": "r²SCAN", "program": "dft", "energy_above_hull_meV_per_atom": 50, "magnetic_order": "none"}, "notes_on_the_results": {"notes": ["The bands are r²SCAN's, corrected by a fit to HSE06's own levels at 41 k-points. Near the edges the fit misses a point that is left out of it by about 3 meV, on average.", "The bands have a gap of 5.79 eV, against a gap of 4.75 eV in r²SCAN with spin–orbit coupling.", "Within 0.3 eV of their bottom, the conduction bands have minima at Γ (one valley).", "The sums count the calculated bands' states within 1.2 eV of the band edges, with BoltzTraP2's limit on the Fermi function's argument (fd._FD_XMAX) set to 60. For the second set, our script finds the mean squared velocity at each energy in bins of 0.005 meV, on up to eight randomly shifted k-meshes.", "BoltzTraP2 interpolated the bands from 436 k-points that symmetry leaves distinct, and misses further points near the edges by about 1 meV. The crystal's lattice planes lie up to 10.8 Å apart, so each k-point near a band edge was put on a line of 12 across the zone, at right angles to those planes. As a check, the sums were repeated with lines of half as many, and with a Fourier series that is smoother from one line to the next, each time with other random shifts. That changes the given tables of Seebeck coefficients and conductivities by 5% or less, with a coefficient's size taken as at least 86 μV/K and at most 500. Any that it changes by over 5%, or doesn't give, is null, as is an axis's coefficient wherever its conductivity is. So is any mass or power factor that rests on one, or itself changes by over 10%, or whose best doping isn't settled.", "A Seebeck coefficient is also null where the Fermi level would lie over 0.5 eV beyond the gap, which wasn't calculated.", "The remaining notes are on the crystal's structure and ground state.", "Another structure of this formula, one from the Materials Project in space group Pnma, lies 18 meV per atom below the crystal."]}, "run_times": {"this_property": ["r²SCAN+SOC single point with band energies, 5 runs (16 atoms, 48 k-points): from 13 s (bands at 11 k-points) to 35 s (bands at 74 k-points) on 16 vCPUs (AMD EPYC), summing to 2.1 min.", "Gaussian-process model of a hybrid's correction to the bands, 3 runs: 2 to 3 s each on 4 vCPUs (Intel Xeon), summing to 7 s.", "HSE06+SOC single point with band energies, 3 runs (16 atoms, 24 k-points, light settings): from 55 s (bands at 9 k-points) to 69 s (bands at 12 k-points) on 32 vCPUs (AMD EPYC), summing to 3.0 min.", "r²SCAN+SOC single point with band energies, 3 runs (16 atoms, 48 k-points): from 98 s to 1.9 min (both of those: bands at 89 k-points) on 16 vCPUs (Intel Xeon), summing to 5.3 min.", "BoltzTraP2, band interpolation and Boltzmann transport, 3 runs (16 atoms, 15 bands): from 33 s to 38 s (both of those: 436 irreducible k-points) on 4 vCPUs, summing to 1.8 min.", "BoltzTraP2, band interpolation and search for valleys (16 atoms, 15 bands, 174 irreducible k-points): 5 s on 4 vCPUs (AMD EPYC).", "Together these used 3.7 vCPU-hours."]}}